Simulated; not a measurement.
{"title": "Later ligand exchange, on hydroxylated wurtzite ZnO(0001), with 5.6 bridging OH per nm²: first ZnEt₂ binds at O–H and loses Et as C₂H₆; and in this step the grafted group loses Et as C₂H₆ to another O–H", "sort": "later ligand exchange", "process": "Steps of this sort occur in a precursor's half-cycle of atomic layer deposition. These molecules and this surface are one of many combinations that were calculated for comparison, and need not be a working process.", "equation": "O–H* + O–ZnEt* → (O)₂Zn* + C₂H₆", "notation": "A star marks what is bound to the surface. The atoms before a grafted atom count the surface's hydrogens that its ligands have taken, and it may be bonded to more. Et is ethyl.", "surface": "hydroxylated wurtzite ZnO(0001), with 5.6 bridging OH per nm², carrying the product of O–H* + ZnEt₂ → O–ZnEt* + C₂H₆. Its Zn atom is bonded to one O and one OH of the face's own", "molecules": ["ZnEt₂, diethylzinc (DEZ)", "C₂H₆, ethane"], "series": [{"series": "on several surfaces: first ZnEt₂ binds at X–H and loses Et as C₂H₆; and in this step the grafted group loses Et as C₂H₆ to another X–H", "what_changes": "the surface", "here": "hydroxylated wurtzite ZnO(0001), with 5.6 bridging OH per nm²"}, {"series": "on hydroxylated wurtzite ZnO(0001), with 5.6 bridging OH per nm²: first ZnL₂ binds at O–H and loses L as HL; and in this step the grafted group loses L as HL to another O–H", "what_changes": "the ligand L", "here": "Et"}, {"series": "on hydroxylated wurtzite ZnO(0001), with 5.6 bridging OH per nm²: ZnEt₂ loses one Et after another, the first as it arrives from the gas", "what_changes": "the number of ligands already lost", "here": 1}], "method": {"slab": "The slab was cut from the bulk crystal, with 4 bilayers, of which the lowest 2 are held. It has one OH for every two top Zn, at places that were sought with the learned potential PET-MAD and ranked in r²SCAN+rVV10. Its back has H on half of the O, which fills its bands. The cell has r²SCAN+rVV10's own lattice constants. The slab is undoped, so the field of the crystal's spontaneous polarisation isn't screened by carriers. For this record DFT relaxed all but the 54 held atoms of the slab's 121 (Zn₄₉C₂H₁₆O₅₄), in a periodic cell of 11.17 by 11.17 Å at 120° (1.08 nm²) that is 27.5 Å high.", "dft": "Plane-wave PAW DFT in our DFT code, with a cutoff of 540 eV (around which the plane waves fade out), the Γ point alone, Gaussian smearing of 0.01 eV and a dipole correction. Each gas is one molecule in a box, at the same cutoff. Structures were converged on r²SCAN+rVV10's own forces, to 0.03 eV/Å unless a doubt says otherwise, by our optimiser, in which a learned potential only chooses the next point. Each energy is then a single point with a search for lower electronic states, magnetic ones included. The values in HSE06-D3(BJ), rev-vdW-DF2, RPBE and ωB97M-V are such single points on r²SCAN+rVV10's structures, and not those methods' own minima or saddles. RPBE has no dispersion term, so can put a state that dispersion binds, as it does a large adsorbed molecule, far too high.", "search": "Paths were searched with the potential PET-MAD (PET-MAD-S 1.6, learned from r²SCAN without spin), with D3(BJ) added. From 11 choices of reacting atoms it relaxed 224 poses with the bonds half made, tried to climb from 32 of them to saddles, and drove the bonds from 20 other starts, and found 41 paths, repeats included. The choices were of these sorts: at an OH bonded to two Zn, with that group's own hydrogen; at an OH bonded to three Zn, with that group's own hydrogen; at an OH bonded to three Zn, with the proton of a neighbour, an OH bonded to three Zn; at an O atom bonded to four Zn, with the proton of a neighbour, an OH bonded to three Zn. A second learned potential made 180 further searches for saddles. 5 of the lowest paths were then tried in DFT. The record gives one that runs downhill from the gas if there is one, and otherwise the lowest, preferring those without side reactions. Each saddle has a negative curvature in DFT, and was followed down on both sides. A lower path, or another reaction altogether, may exist.", "zero_point_terms": "They are harmonic, from the vibrations of 16 atoms at and around the reacting bonds, with all the others held. Each is for r²SCAN+rVV10's own states, and needn't suit a method whose value is between others.", "warnings": "The optimiser's points go through the program's interface for dynamics, which can warn of a trajectory's energy whenever the search jumps to an unrelated structure. A real change of electronic state at a given structure shows against its single point, and is then listed as a doubt."}, "known_errors": ["This sort of step missed our check against measurements. Against 4 measured apparent activation energies, of silanes with silica's OH and of water with Al–CH₃, with zero-point terms added, r²SCAN+rVV10 was off by 0.27 eV on average (31% of their mean size), and too low in 2. On the same structures the error was 0.26 eV (30%) in HSE06-D3(BJ), 0.28 eV (33%) in rev-vdW-DF2, 0.48 eV (56%) in RPBE. Of 5 differences over 0.3 eV between those cases, r²SCAN+rVV10 had the right sign in 3, and was off by 0.45 eV (55%) on average. One reference was measured in supercritical CO₂, and one is our slope through two measured rates. No barrier of a metal precursor, or on a nitride, was checked. As a rough test of energies, one molecule's ligand exchanges in r²SCAN+rVV10 released this share of a whole cycle's measured heat, which includes the film's condensation: 72% for Al₂O₃.", "In 97 random steps of this kind, searched with one potential, a second search with twice the tries found a path more than 0.1 eV lower, or one with no barrier, in 16, where barriers averaged 0.9 eV. Three slower ones hadn't ended, and neither search can find a mechanism that wasn't among its routes.", "On our structures, mostly of non-metals, VASP's single points repeated 133 of r²SCAN+rVV10's barriers to 0.008 eV on average (1% of their mean size), and 159 reaction energies to 0.012 eV (1%). A finer k-mesh moved such values by under 0.01 eV on average (under 1%), and by 0.17 eV at most.", "Energies are electronic ones, extrapolated to no smearing, with no zero-point, thermal or entropy terms and no spin–orbit coupling. They hold for this slab and coverage, and the slab's size wasn't varied for this case."], "doubts": ["Some of these results are doubtful; see the notes after them."], "reacting_bonds": {"site_and_mechanism": "at an OH bonded to three Zn, with that group's own hydrogen", "bonds_to_form": ["H109–C116", "Zn114–O103"], "bonds_to_break": ["O103–H109", "Zn114–C116"]}, "outcome": "One saddle was found on the path.", "values": [{"quantity": "barrier", "definition": "The energy of the saddle less that of the surface before the step. The path itself starts 0.10 eV above the latter, and no barrier between those two was calculated.", "eV": {"r²SCAN+rVV10": 1.43, "HSE06-D3(BJ)": 1.55, "rev-vdW-DF2": 1.37, "RPBE": 1.38, "ωB97M-V": 1.68}, "agreement": "The slab's 4 methods with dispersion span 0.31 eV, or 22% of r²SCAN+rVV10's value.", "zero_point_term_to_add_eV": {"r²SCAN+rVV10": -0.09}}, {"quantity": "reverse barrier", "definition": "The energy of the saddle less that of the path's end.", "eV": {"r²SCAN+rVV10": 0.74, "HSE06-D3(BJ)": 0.72, "rev-vdW-DF2": 0.7, "RPBE": 0.81, "ωB97M-V": 0.88}, "agreement": "The slab's 4 methods with dispersion span 0.18 eV, or 24% of r²SCAN+rVV10's value.", "zero_point_term_to_add_eV": {"r²SCAN+rVV10": -0.13}}, {"quantity": "reaction energy", "definition": "The energy of the products apart less that of the surface before the step. It's negative where the step releases energy. The surface after was relaxed from this path's end, and may not be in its lowest form.", "eV": {"r²SCAN+rVV10": 0.98, "HSE06-D3(BJ)": 1.08, "rev-vdW-DF2": 0.84, "RPBE": 0.39, "ωB97M-V": 1.06}, "agreement": "The slab's 4 methods with dispersion agree on the sign, and span 0.24 eV, or 24% of r²SCAN+rVV10's value. RPBE, without dispersion, has the same sign as r²SCAN+rVV10.", "zero_point_term_to_add_eV": {"r²SCAN+rVV10": 0.0}}, {"quantity": "reaction energy before anything leaves", "definition": "The energy of the path's end less that of the surface before the step.", "eV": {"r²SCAN+rVV10": 0.69, "HSE06-D3(BJ)": 0.83, "rev-vdW-DF2": 0.67, "RPBE": 0.58, "ωB97M-V": 0.8}, "agreement": "The slab's 4 methods with dispersion agree on the sign, and span 0.16 eV, or 23% of r²SCAN+rVV10's value. RPBE, without dispersion, has the same sign as r²SCAN+rVV10.", "zero_point_term_to_add_eV": {"r²SCAN+rVV10": 0.04}}, {"quantity": "desorption energy of what leaves", "definition": "The energy of the products apart less that of the path's end. It includes the surface's relaxation afterwards, and no barrier to it was searched for.", "eV": {"r²SCAN+rVV10": 0.3, "HSE06-D3(BJ)": 0.25, "rev-vdW-DF2": 0.17, "RPBE": -0.18, "ωB97M-V": 0.26}, "agreement": "The slab's 4 methods with dispersion agree on the sign, and span 0.13 eV, or 43% of r²SCAN+rVV10's value. RPBE, without dispersion, has the opposite sign to r²SCAN+rVV10.", "zero_point_term_to_add_eV": {"r²SCAN+rVV10": -0.03}}], "rate_constants": {"about": "log₁₀ of rates in s⁻¹ over one saddle at one site, by harmonic transition-state theory. Each takes its method's energies, and r²SCAN+rVV10's quantum vibrations of the atoms that the zero-point terms cover, with those under 50 cm⁻¹ raised to that. The spread is that of the methods with dispersion. It isn't the whole error, since tunnelling, other paths, anharmonic motion and the other atoms' entropy are left out. None is given where a barrier is too low for the theory, or from a molecule that the method binds by under 3kT. They haven't been checked against measurements, and aren't rates of growth or etching.", "tables": [{"of": "From the surface before the step over the saddle.", "rates": [{"celsius": 100, "log10_per_second": {"r²SCAN+rVV10": -6.2, "HSE06-D3(BJ)": -7.7, "rev-vdW-DF2": -5.3, "RPBE": -5.5, "ωB97M-V": -9.6}, "spread_in_decades": 4.3}, {"celsius": 200, "log10_per_second": {"r²SCAN+rVV10": -2.4, "HSE06-D3(BJ)": -3.6, "rev-vdW-DF2": -1.7, "RPBE": -1.8, "ωB97M-V": -5.0}, "spread_in_decades": 3.3}, {"celsius": 300, "log10_per_second": {"r²SCAN+rVV10": 0.1, "HSE06-D3(BJ)": -0.9, "rev-vdW-DF2": 0.7, "RPBE": 0.6, "ωB97M-V": -2.1}, "spread_in_decades": 2.8}, {"celsius": 400, "log10_per_second": {"r²SCAN+rVV10": 1.9, "HSE06-D3(BJ)": 1.0, "rev-vdW-DF2": 2.4, "RPBE": 2.3, "ωB97M-V": 0.0}, "spread_in_decades": 2.4}]}, {"of": "Backwards from the path's end over the saddle. The molecule can desorb instead, so this doesn't rank gases by how readily they react.", "rates": [{"celsius": 100, "log10_per_second": {"r²SCAN+rVV10": 3.6, "HSE06-D3(BJ)": 3.9, "rev-vdW-DF2": 4.2, "RPBE": null, "ωB97M-V": 1.7}, "spread_in_decades": 2.5}, {"celsius": 200, "log10_per_second": {"r²SCAN+rVV10": 5.3, "HSE06-D3(BJ)": 5.6, "rev-vdW-DF2": 5.8, "RPBE": null, "ωB97M-V": 3.9}, "spread_in_decades": 1.9}, {"celsius": 300, "log10_per_second": {"r²SCAN+rVV10": 6.5, "HSE06-D3(BJ)": 6.7, "rev-vdW-DF2": null, "RPBE": null, "ωB97M-V": 5.3}}, {"celsius": 400, "log10_per_second": {"r²SCAN+rVV10": 7.3, "HSE06-D3(BJ)": 7.5, "rev-vdW-DF2": null, "RPBE": null, "ωB97M-V": 6.3}}]}]}, "notes": ["A separate search over sites and conformers found no product of this equation alone that lies more than 0.05 eV below this path's."], "states": {"about": "All of these are r²SCAN+rVV10's, unless a key names another method. An atom's number is its place in the cell, and a bonded neighbour is any atom within about 1.3 times the sum of the covalent radii, which at a saddle can be a mere contact. Energies count from the surface before the step, with any arriving gas far away. An imaginary wavenumber is from DFT's curvature along a direction that the optimiser's model gave, so its size is a lower limit. Stiff vibrations are the harmonic ones above 1300 cm⁻¹, of the atoms around the reacting bonds alone. A slab's gap and edges are those of the whole thin slab at its k-points, surface states and underside included, so they aren't the material's own. Where a molecule has no bound empty level, its LUMO is a state of its box. The dipole is the whole cell's, and is positive where its positive end is on top.", "in_order": [{"state": "the surface before the step", "is": "a minimum", "energy_eV": 0.0, "lengths_Å": {"H109–C116": 4.28, "Zn114–O103": 4.35, "O103–H109": 0.96, "Zn114–C116": 1.96}, "bonded_neighbours_Å": {"O103": "H109 0.96, Zn97 2.07, Zn92 2.15, Zn95 2.22", "H109": "O103 0.96", "Zn114": "O106 1.87, O105 2.02, C116 1.96", "C116": "H121 1.09, H120 1.10, C115 1.53, Zn114 1.96"}, "bader_charges_e": {"O103": -1.24, "H109": 0.55, "Zn114": 1.01, "C116": -0.27}, "gap_eV": {"r²SCAN+rVV10": 1.57, "HSE06-D3(BJ)": 2.75}, "band_edges_from_the_vacuum_eV": {"r²SCAN+rVV10": {"highest_filled": -4.95, "lowest_empty": -3.38}, "HSE06-D3(BJ)": {"highest_filled": -5.64, "lowest_empty": -2.89}}, "dipole_e_Å": -0.09}, {"state": "the path's start", "is": "a minimum", "energy_eV": 0.1, "lengths_Å": {"H109–C116": 3.12, "Zn114–O103": 3.27, "O103–H109": 0.96, "Zn114–C116": 1.95}, "other_bonds_since_the_reactants": "Zn96–O103 and Zn102–O103 formed, and Zn92–O103 and Zn95–O103 parted"}, {"state": "the saddle", "is": "a saddle", "energy_eV": 1.43, "lengths_Å": {"H109–C116": 1.31, "Zn114–O103": 2.5, "O103–H109": 1.37, "Zn114–C116": 2.19}, "angles_deg": {"O103–H109–C116": 174, "Zn114–C116–H109": 59, "H109–O103–Zn114": 48, "C116–Zn114–O103": 69}, "imaginary_wavenumber_per_cm": 1038, "bonded_neighbours_Å": {"O103": "Zn97 2.02, Zn102 2.08, Zn96 2.15", "H109": "C116 1.31, Zn114 1.88", "Zn114": "O106 1.83, O105 1.96, H109 1.88, C116 2.19, Zn102 2.58", "C116": "H121 1.09, H120 1.11, H109 1.31, C115 1.53, Zn114 2.19"}, "bader_charges_e": {"O103": -1.24, "H109": 0.37, "Zn114": 1.2, "C116": -0.31}, "gap_eV": {"r²SCAN+rVV10": 1.42, "HSE06-D3(BJ)": 2.53}, "dipole_e_Å": 0.0, "other_bonds_since_the_reactants": "Zn96–O103 and Zn102–O103 formed, and Zn92–O103, Zn95–O103 and Zn102–O106 parted"}, {"state": "the path's end", "is": "a minimum", "energy_eV": 0.69, "lengths_Å": {"H109–C116": 1.09, "Zn114–O103": 1.92, "O103–H109": 2.96, "Zn114–C116": 2.8}, "bonded_neighbours_Å": {"O103": "Zn114 1.92, Zn97 2.03, Zn102 2.19, Zn96 2.21", "H109": "C116 1.09", "Zn114": "O106 1.87, O103 1.92, O105 2.04", "C116": "H121 1.09, H109 1.09, H120 1.10, C115 1.52"}, "bader_charges_e": {"O103": -1.25, "H109": 0.0, "Zn114": 1.23, "C116": 0.02}, "gap_eV": {"r²SCAN+rVV10": 1.5, "HSE06-D3(BJ)": 2.75}, "dipole_e_Å": -0.04, "other_bonds_since_the_reactants": "Zn96–O103 and Zn102–O103 formed, and Zn92–O103, Zn95–O103 and Zn102–O106 parted"}, {"state": "the surface after the step", "is": "a minimum", "lengths_Å": {"Zn114–O103": 1.91}, "stiff_vibrations_per_cm": [3815], "bonded_neighbours_Å": {"O103": "Zn114 1.91, Zn97 2.03, Zn102 2.18, Zn96 2.21", "Zn114": "O106 1.86, O103 1.91, O105 2.02"}, "bader_charges_e": {"O103": -1.25, "Zn114": 1.21}, "gap_eV": {"r²SCAN+rVV10": 1.48, "HSE06-D3(BJ)": 2.74}, "band_edges_from_the_vacuum_eV": {"r²SCAN+rVV10": {"highest_filled": -5.01, "lowest_empty": -3.52}, "HSE06-D3(BJ)": {"highest_filled": -5.74, "lowest_empty": -3.0}}, "dipole_e_Å": -0.17, "other_bonds_since_the_reactants": "Zn96–O103 and Zn102–O103 formed, and Zn92–O103, Zn95–O103 and Zn102–O106 parted"}, {"state": "the leaving gas", "is": "a molecule of C₂H₆", "lengths_Å": {"H109–C116": 1.09}, "bonded_neighbours_Å": {"H109": "C116 1.09", "C116": "H109 1.09, H121 1.09, H120 1.09, C115 1.52"}, "bader_charges_e": {"H109": -0.02, "C116": 0.06}, "homo_lumo_gap_eV": {"r²SCAN+rVV10": 8.37, "HSE06-D3(BJ)": 8.77}}]}, "structures": {"about": "Positions in Å of the reacting groups and the atoms that hold them, with the vacuum along +z. The slab is periodic in its plane, so two bonded atoms may be printed a cell apart. The minima and saddles are r²SCAN+rVV10's.", "the path's start": "Zn96 -4.70 8.00 15.70; Zn97 -2.07 9.48 15.32; Zn102 -1.84 6.52 15.43; O103 -2.79 8.16 16.71; O105 -1.58 3.88 17.26; O106 0.00 6.37 16.66; H109 -2.66 8.25 17.66; Zn114 -1.05 5.73 18.05; C115 -3.54 5.85 19.51; C116 -2.03 6.00 19.72; H117 -4.10 5.95 20.45; H118 -3.92 6.61 18.83; H119 -3.80 4.89 19.08; H120 -1.68 5.25 20.44; H121 -1.80 6.97 20.15", "the saddle": "Zn96 -4.62 7.93 15.68; Zn97 -2.04 9.38 15.41; Zn102 -2.02 6.57 15.15; O103 -2.69 7.89 16.62; O105 -2.04 4.34 17.23; O106 0.44 6.39 16.86; H109 -2.43 7.49 17.91; Zn114 -1.22 6.10 17.56; C115 -3.75 6.78 19.53; C116 -2.31 7.12 19.16; H117 -3.91 6.74 20.61; H118 -4.43 7.52 19.11; H119 -4.04 5.80 19.13; H120 -1.63 6.40 19.64; H121 -2.00 8.08 19.57", "the path's end": "Zn96 -4.61 7.93 15.70; Zn97 -2.01 9.33 15.44; Zn102 -2.05 6.56 14.93; O103 -2.61 7.81 16.64; O105 -2.11 4.55 17.16; O106 0.41 6.46 16.88; H109 -1.98 7.74 19.53; Zn114 -1.41 6.46 17.29; C115 -3.67 6.38 19.68; C116 -2.22 6.76 19.96; H117 -3.90 5.38 20.05; H118 -4.35 7.08 20.16; H119 -3.87 6.41 18.61; H120 -1.52 6.02 19.55; H121 -2.00 6.81 21.03"}, "notes_on_the_results": {"doubts": ["The step draws O105 and O103, which are to hold Zn114, from 5.8 to 3.3 Å apart. Its energies include any strain of that, and may be far lower at a closer pair."]}, "run_times": ["search for the lowest product with the learned potential PET-MAD and D3(BJ), 2 runs (121 to 129 atoms): 256 to 408 s each on 16 vCPUs (Intel Xeon).", "first guesses at the step's saddles with the learned potential PET-MAD and D3(BJ), 2 runs (121 to 129 atoms): 473 to 490 s each on 16 vCPUs (AMD EPYC, Intel Xeon).", "relaxations with a learned potential, and not DFT, 2 runs (113 to 121 atoms): 14 to 71 s each on one shared H100.", "checks of the proposed structures with the learned potential PET-MAD and D3(BJ), 3 runs (121 to 129 atoms): 35 to 98 s each on 8 vCPUs (Intel Xeon).", "r²SCAN+rVV10 relaxation in our DFT code, with the learned potential PET-MAD choosing the steps, 11 runs (113 to 121 atoms): 30 to 61 s each on 16 vCPUs (AMD EPYC, Intel Xeon).", "r²SCAN+rVV10 single point in our DFT code, with a search for lower electronic states, 14 runs (113 to 121 atoms): 41 to 74 s each on 16 vCPUs (AMD EPYC, Intel Xeon).", "r²SCAN+rVV10 relaxation of a molecule in our DFT code, with the learned potential PET-MAD choosing the steps, 3 runs (8 to 15 atoms): 25 to 36 s each on 8 vCPUs (AMD EPYC, Intel Xeon).", "r²SCAN+rVV10 single point of a molecule in our DFT code, with a search for lower electronic states, 3 runs (8 to 15 atoms): 28 to 37 s each on 8 vCPUs (AMD EPYC, Intel Xeon).", "search for the step's paths with the learned potential PET-MAD and D3(BJ) (121 atoms): 3,140 s on 16 vCPUs (Intel Xeon).", "searches for saddles and their ends with a learned potential, and not DFT, 3 runs (121 atoms): 29 to 247 s each on one shared H100.", "turning groups about their bonds, with no energies: 3 s on 4 vCPUs (AMD EPYC).", "r²SCAN+rVV10 search for saddles and their ends in our DFT code, with the learned potential PET-MAD choosing the steps (121 atoms): 1,042 s on 16 vCPUs (AMD EPYC).", "rev-vdW-DF2 single point of a molecule in our DFT code, with a search for lower electronic states (8 atoms): 20 s on 8 vCPUs (AMD EPYC).", "RPBE single point of a molecule in our DFT code, with a search for lower electronic states (8 atoms): 14 s on 8 vCPUs (AMD EPYC).", "HSE06-D3(BJ) single point of a molecule in our DFT code, with a search for lower electronic states (8 atoms): 25 s on 8 vCPUs (AMD EPYC).", "ωB97M-V single point of a molecule in our DFT code, with a search for lower electronic states (8 atoms): 59 s on 8 vCPUs (AMD EPYC).", "rev-vdW-DF2 single point in our DFT code, with a search for lower electronic states (121 atoms): 53 s on 16 vCPUs (AMD EPYC).", "RPBE single point in our DFT code, with a search for lower electronic states (121 atoms): 36 s on 16 vCPUs (AMD EPYC).", "HSE06-D3(BJ) single point in our DFT code, with a search for lower electronic states (121 atoms): 14 s on one H200.", "ωB97M-V single point in our DFT code, with a search for lower electronic states (121 atoms): 29 s on one H200.", "rev-vdW-DF2 single points on 3 structures in our DFT code, with a search for lower electronic states (121 atoms): 181 s on 16 vCPUs (AMD EPYC).", "RPBE single points on 3 structures in our DFT code, with a search for lower electronic states (121 atoms): 112 s on 16 vCPUs (AMD EPYC).", "HSE06-D3(BJ) single points on 3 structures in our DFT code, with a search for lower electronic states (121 atoms): 42 s on one H200.", "ωB97M-V single points on 3 structures in our DFT code, with a search for lower electronic states (121 atoms): 72 s on one H200.", "r²SCAN+rVV10 force constants by finite differences in our DFT code, 4 runs (113 to 121 atoms): 519 to 1,084 s each on 16 vCPUs (AMD EPYC, Intel Xeon).", "r²SCAN+rVV10 force constants by finite differences in our DFT code (8 atoms): 158 s on 8 vCPUs (AMD EPYC)."]}